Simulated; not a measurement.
{"formula": "Mg5Au4", "space_group": "P6_3/mcm", "property": "orbital make-up of the electronic states", "method": {"name": "r²SCAN, with Löwdin's projections of the states", "program": "our DFT code", "known_error": "In our tests on 61 crystals, our DFT code and VASP agreed within 0.05 eV on a centre and 1 point on a share nine times in ten, but another choice of orbitals often changes a share by 10 to 60% of itself, and typically moves a centre by 0.1 eV, or by 0.3 for an early metal's d and 0.7 for a metal's p."}, "notes": ["Our DFT code projects the states on free atoms' orbitals, made orthogonal by Löwdin's method, and our own script averages over energy, so counts and shares are approximate.", "A shell's centre is the mean energy of the middle 80% of its filled states, over all its element's atoms, and its marks are the means around their 10% and 90% points. Its count includes its share of the bonds, so a formally empty shell has one too.", "Energies are from the Fermi level, and states are counted down to −12 eV. A shell may have gaps between its marks, so its centre is a mean and needn't be a level. Weight in a distant band can pull a mark far out, and the centre too.", "Densities of states are of both spins, and are converged to about 5%, except beside narrow peaks and in dips. Those at the Fermi level are averaged over about 0.1 eV, so beside a steep edge they take in its tail.", "These states are calculated without spin–orbit coupling, which would split Au 5d."], "caution": "Some of these results are doubtful; see the notes after them.", "values": {"filled_shells": {"Au 5d": {"electrons_per_atom": 9.8, "centre_eV": -4.97, "lower_mark_eV": -5.9, "upper_mark_eV": -3.9}}, "states_at_the_fermi_level_per_eV_per_atom": 0.26, "mean_states_per_eV_per_atom_in_ranges_from_the_fermi_level": {"−1.5 to 0 eV": 0.3, "−0.3 to 0 eV": 0.31, "0 to 0.3 eV": 0.23, "0 to 1.5 eV": 0.26}, "shares_at_the_fermi_level_percent": {"Au 5d": 6, "the rest": 94}, "states_at_the_fermi_level_per_eV_per_atom_of_its_element": {"Au 5d": 0.034}}, "structure": {"cell": {"a": 8.15, "c": 5.699}, "sites": [["Mg", "4d", "1/3", "2/3", 0], ["Mg", "6g", 0.291, 0, 0.25], ["Au", "2b", 0, 0, 0], ["Au", "6g", 0.6205, 0, 0.25]], "relaxed_in": "r²SCAN", "starting_structure": "a calculated one from the Alexandria database"}, "ground_state": {"method": "r²SCAN", "program": "our DFT code", "energy_above_hull_meV_per_atom": 40, "magnetic_order": "none"}, "notes_on_the_results": {"notes": ["Within 1.5 eV of the Fermi level the density of states, per eV and atom and averaged over about 0.1 eV, is highest (0.35) at −0.80 eV. Within 1.5 eV of the Fermi level it is lowest (0.23) at +0.20 eV.", "The rest of the states lies in shells that aren't named, such as most elements' outer s, or in no orbital, as between the atoms. At the Fermi level it is so large that the named shells are a poor description. Most metals' empty p shells aren't projected on, so their neighbours' counts and shares take in part of that weight."]}, "run_times": {"this_property": ["Our DFT code, r²SCAN single point with density of states (18 atoms, 150 k-points, 1,200-point k-mesh for the density of states): 33 s on 16 vCPUs (Intel Xeon)."]}}